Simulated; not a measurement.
{"formula": "BaYCuTeSe2", "space_group": "Cmcm", "property": "Seebeck coefficient against doping and temperature", "of": {"carriers": "electrons"}, "method": {"name": "Boltzmann equation at a constant relaxation time, on HSE06's bands with spin–orbit coupling, as our own script fitted them to its levels and r²SCAN's", "program": "The DFT code and BoltzTraP2 26.3.1", "known_error": "In our tests on 16 doped crystals with gaps under 1 eV in r²SCAN, it missed 66 measured coefficients by 20 μV/K in the median, and nine in ten by under 70. Our checks add no k-points between the lines that a note describes, so a value can occasionally be off by several times what they show, above all where many bands cross near an edge, as in a supercell."}, "notes": ["Each mass is that of one parabolic band with as many electrons and the same conductivity or Seebeck coefficient.", "The values without an axis are for grains of all orientations side by side.", "While one sign of carrier conducts, the coefficient depends on how the relaxation time changes with energy, and not on its length. The second set of values has scattering in proportion to the density of states, which in doped crystals missed measurements by more, nearly always falling short, and sometimes had the wrong sign.", "The highest power factor is sought among the dopings of 10¹⁷ to 10²¹ per cm³ that give the coefficient the carriers' own sign, and leave the Fermi level within 0.5 eV of the gap.", "Doping only moves the Fermi level in the static crystal's bands, which is crude at 10²¹ per cm³. Phonon drag and polarons are left out, and whether the crystal can be so doped or so heated isn't calculated.", "The remaining notes are on the crystal's structure and ground state.", "r²SCAN+rVV10 puts Cu's and Ag's filled d levels too high, so such a compound's gap is typically 0.6 to 1.1 eV too narrow, and can close."], "caution": "Some of these results are doubtful; see the notes after them.", "values": {"net_doping_per_cm3": [1e+18, 1e+19, 1e+20, 1e+21], "seebeck_coefficient_microvolt_per_K": {"300 K": [-434, -240, -83, null], "600 K": [-522, -326, -145, null], "900 K": [-575, -378, -190, -57]}, "seebeck_coefficient_with_scattering_by_density_of_states_microvolt_per_K": {"300 K": [-392, -201, -57, null], "600 K": [-477, -281, -106, null], "900 K": [-525, -329, -143, -23]}, "seebeck_coefficient_by_axis_microvolt_per_K": {"a": {"300 K": [-432, -238, -82, null], "600 K": [-521, -325, -145, null], "900 K": [-576, -379, -192, -67]}, "b": {"300 K": [-441, -247, -86, null], "600 K": [-528, -331, -147, null], "900 K": [-574, -377, -185, -23]}, "c": {"300 K": [-432, -239, -81, null], "600 K": [-520, -323, -142, null], "900 K": [-571, -374, -186, -48]}}, "conductivity_over_relaxation_time_1e18_per_ohm_m_s": {"300 K": [0.052, 0.52, 5.0, null], "600 K": [0.051, 0.5, 4.9, null], "900 K": [0.049, 0.49, 4.8, 39]}, "conductivity_over_relaxation_time_by_axis_1e18_per_ohm_m_s": {"a": {"300 K": [0.094, 0.94, 9.0, null], "600 K": [0.091, 0.91, 8.8, null], "900 K": [0.088, 0.88, 8.6, 77]}, "b": {"300 K": [0.027, 0.28, 2.9, null], "600 K": [0.028, 0.28, 2.9, null], "900 K": [0.028, 0.28, 2.8, 17]}, "c": {"300 K": [0.034, 0.34, 3.2, null], "600 K": [0.033, 0.32, 3.1, null], "900 K": [0.031, 0.31, 3.0, 22]}}, "undoped_seebeck_coefficient_microvolt_per_K": {"600 K": 24, "900 K": -43}, "undoped_seebeck_coefficient_with_scattering_by_density_of_states_microvolt_per_K": {"600 K": 27, "900 K": -106}, "undoped_seebeck_coefficient_by_axis_microvolt_per_K": {"a": {"600 K": 29, "900 K": -51}, "b": {"600 K": -620, "900 K": -537}, "c": {"600 K": 308, "900 K": 201}}, "undoped_conductivity_over_relaxation_time_1e18_per_ohm_m_s": {"600 K": 1e-05, "900 K": 0.0013}, "undoped_conductivity_over_relaxation_time_by_axis_1e18_per_ohm_m_s": {"a": {"600 K": 1.8e-05, "900 K": 0.0024}, "b": {"600 K": 3.8e-06, "900 K": 0.0005}, "c": {"600 K": 8.4e-06, "900 K": 0.0011}}, "undoped_carriers_of_each_sign_per_cm3": {"600 K": 99000000000000.0, "900 K": 1.4e+16}, "fermi_level_above_the_conduction_band_bottom_eV": {"300 K": [-0.07, 0.0, 0.12, null], "600 K": [-0.19, -0.06, 0.1, null], "900 K": [-0.33, -0.15, 0.07, 0.5]}, "conductivity_mass_in_electron_masses": {"300 K": [0.54, 0.55, 0.56, null], "600 K": [0.56, 0.56, 0.57, null], "900 K": [0.57, 0.58, 0.59, 0.73]}, "seebeck_mass_in_electron_masses": {"300 K": [0.63, 0.63, 0.62, null], "600 K": [0.62, 0.62, 0.63, null], "900 K": [0.63, 0.63, 0.63, 0.64]}, "highest_power_factor_over_relaxation_time_1e10_W_per_m_K2_s": {"300 K": 3.8, "600 K": 10, "900 K": 18}, "doping_at_that_power_factor_per_cm3": {"300 K": 4e+19, "600 K": 1e+20, "900 K": 2e+20}, "seebeck_coefficient_at_that_power_factor_microvolt_per_K": {"300 K": -132, "600 K": -135, "900 K": -138}, "gap_of_these_bands_eV": 1.32}, "structure": {"cell": {"a": 4.211, "b": 14.361, "c": 11.127}, "sites": [["Ba", "4c", 0, 0.2317, 0.25], ["Y", "4a", 0, 0, 0], ["Cu", "4c", 0, 0.5294, 0.25], ["Te", "4c", 0, 0.9194, 0.25], ["Se", "8f", 0, 0.3729, 0.5679]], "relaxed_in": "r²SCAN+rVV10", "starting_structure": "a calculated one from the Open Quantum Materials Database"}, "ground_state": {"method": "r²SCAN+rVV10", "program": "dft", "energy_above_hull_meV_per_atom": 33, "magnetic_order": "none"}, "notes_on_the_results": {"notes": ["The bands are r²SCAN's, corrected by a fit to HSE06's own levels at 36 k-points. Near the edges the fit misses a point that is left out of it by about 2 meV, on average.", "The bands have a gap of 1.32 eV, against a gap of 0.91 eV in r²SCAN with spin–orbit coupling.", "Within 0.3 eV of their bottom, the conduction bands have minima at the zone-boundary point k = (0, 1, 0) (one valley). Here k is in the reciprocal axes of the conventional cell. Valleys with a barrier of under 15 meV between them count as one. Where two bands cross, the interpolation can make the crossing look like a valley.", "The sums count the calculated bands' states within 1.2 eV of the band edges, with BoltzTraP2's limit on the Fermi function's argument (fd._FD_XMAX) set to 60. For the second set, our script finds the mean squared velocity at each energy in bins of 0.005 meV, on up to eight randomly shifted k-meshes.", "BoltzTraP2 interpolated the bands from 508 k-points that symmetry leaves distinct, and misses further points near the edges by about 1 meV. The crystal's lattice planes lie up to 11.1 Å apart, so each k-point near a band edge was put on a line of 16 across the zone, at right angles to those planes. As a check, the sums were repeated with lines of half as many, and with a Fourier series that is smoother from one line to the next, each time with other random shifts. That changes the given tables of Seebeck coefficients and conductivities by 3% or less, with a coefficient's size taken as at least 86 μV/K and at most 500.", "The undoped values hang on the gap, and the coefficient above all on the assumption that electrons and holes have the same relaxation time. At 600 and 900 K they hold only for a perfect crystal, since a real one's defects can outnumber so few carriers. At 300 K so few carriers cross the gap that they aren't given.", "A null Seebeck coefficient at one doping is where the Fermi level would lie over 0.5 eV beyond the gap, which wasn't calculated."]}, "run_times": {"this_property": ["r²SCAN single point, 2 runs (12 atoms): 11 s (24 k-points) and 23 s (108 k-points) on 4 vCPUs (AMD EPYC).", "r²SCAN single point with band energies, 2 runs (12 atoms, 24 k-points): 12 s (bands at 8 k-points) and 27 s (bands at 53 k-points) on 4 vCPUs (AMD EPYC).", "r²SCAN+SOC single point with band energies, 6 runs (12 atoms, 24 k-points): from 7 s (bands at 5 k-points) to 65 s (bands at 72 k-points) on 16 vCPUs, summing to 3.2 min.", "Gaussian-process model of a hybrid's correction to the bands, 3 runs: 1 to 2 s each on 4 vCPUs (AMD EPYC), summing to 4 s.", "HSE06+SOC single point with band energies, 3 runs (12 atoms, 12 k-points, light settings): from 45 s (bands at 9 k-points) to 2.7 min (bands at 12 k-points) on 32 vCPUs, summing to 5.2 min.", "r²SCAN+SOC single point with band energies, 5 runs (12 atoms, 24 k-points): from 64 s (bands at 74 k-points) to 2.3 min (bands at 73 k-points) on 16 vCPUs (Intel Xeon), summing to 9.6 min.", "BoltzTraP2, band interpolation and Boltzmann transport, 3 runs (12 atoms, 6 bands): from 6 s (271 irreducible k-points) to 10 s (508 irreducible k-points) on 4 vCPUs (AMD EPYC), summing to 25 s.", "BoltzTraP2, band interpolation and search for valleys (12 atoms, 6 bands, 148 irreducible k-points): 3 s on 4 vCPUs (AMD EPYC).", "Together these used 6.3 vCPU-hours."]}}